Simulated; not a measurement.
{"formula": "Sr2MgPd4Zn3", "space_group": "P-4m2", "property": "orbital make-up of the electronic states", "method": {"name": "r²SCAN, with Löwdin's projections of the states", "program": "our DFT code", "known_error": "In our tests on 61 crystals, our DFT code and VASP agreed within 0.05 eV on a centre and 1 point on a share nine times in ten, but another choice of orbitals often changes a share by 10 to 60% of itself, and typically moves a centre by 0.1 eV, or by 0.3 for an early metal's d and 0.7 for a metal's p."}, "notes": ["Our DFT code projects the states on free atoms' orbitals, made orthogonal by Löwdin's method, and our own script averages over energy, so counts and shares are approximate.", "A shell's centre is the mean energy of the middle 80% of its filled states, over all its element's atoms, and its marks are the means around their 10% and 90% points. Its count includes its share of the bonds, so a formally empty shell has one too.", "In our tests against measurement (in arXiv:1505.05245 and arXiv:2007.11150), r²SCAN put the d states of Zn and Cd 1.6 to 3.2 eV too high.", "Energies are from the Fermi level, and states are counted down to −12 eV, or −17 for Zn 3d. A shell may have gaps between its marks, so its centre is a mean and needn't be a level. Weight in a distant band can pull a mark far out, and the centre too.", "Densities of states are of both spins, and are converged to about 5%, except beside narrow peaks and in dips. Those at the Fermi level are averaged over about 0.1 eV, so beside a steep edge they take in its tail.", "The empty d shell of Sr is projected on for the shares, and not for the counts.", "The d shell of Sr is wide enough to take in part of the neighbours' states, so its weight at the Fermi level can be too high."], "caution": "Some of these results are doubtful; see the notes after them.", "values": {"filled_shells": {"Pd 4d": {"electrons_per_atom": 9.7, "centre_eV": -3.09, "lower_mark_eV": -4.3, "upper_mark_eV": -2.2}, "Zn 3d": {"electrons_per_atom": 10.0, "centre_eV": -7.31, "lower_mark_eV": -7.4, "upper_mark_eV": -7.1}}, "states_at_the_fermi_level_per_eV_per_atom": 0.34, "mean_states_per_eV_per_atom_in_ranges_from_the_fermi_level": {"−1.5 to 0 eV": 0.3, "−0.3 to 0 eV": 0.26, "0 to 0.3 eV": 0.34, "0 to 1.5 eV": 0.49}, "shares_at_the_fermi_level_percent": {"Sr 4d": 26, "Pd 4d": 13, "Zn 3d": 1, "the rest": 61}, "states_at_the_fermi_level_per_eV_per_atom_of_its_element": {"Sr 4d": 0.44, "Pd 4d": 0.11, "Zn 3d": 0.007}}, "structure": {"cell": {"a": 4.316, "c": 10.774}, "sites": [["Sr", "2g", 0, 0.5, 0.2619], ["Mg", "1a", 0, 0, 0], ["Pd", "1c", 0.5, 0.5, 0.5], ["Pd", "1d", 0, 0, 0.5], ["Pd", "2g", 0, 0.5, 0.8615], ["Zn", "1b", 0.5, 0.5, 0], ["Zn", "2g", 0, 0.5, 0.6248]], "relaxed_in": "r²SCAN", "starting_structure": "a calculated one from the Alexandria database"}, "ground_state": {"method": "r²SCAN", "program": "our DFT code", "energy_above_hull_meV_per_atom": 22, "magnetic_order": "none"}, "notes_on_the_results": {"notes": ["Within 1.5 eV of the Fermi level the density of states, per eV and atom and averaged over about 0.1 eV, is highest (0.56) at +1.45 eV. Within 1.5 eV of the Fermi level it is lowest (0.22) at −0.25 eV.", "The rest of the states lies in shells that aren't named, such as most elements' outer s, or in no orbital, as between the atoms. At the Fermi level it is so large that the named shells are a poor description. Most metals' empty p shells aren't projected on, so their neighbours' counts and shares take in part of that weight."]}, "run_times": {"this_property": ["Our DFT code, r²SCAN single point with density of states, 2 runs (10 atoms, 256 k-points, 1,350-point k-mesh for the density of states): 27 to 30 s each on 16 vCPUs (AMD EPYC).", "Of these, the runs added for the analysis of the shells (methods run: r²SCAN) used 7.2 vCPU-minutes.", "Of these, the runs added for the analysis of the Fermi level (methods run: r²SCAN) used 8.0 vCPU-minutes.", "A calculation may also rest on runs that weren't added for it."]}}